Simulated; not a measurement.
{"fragment": "cyclo[CH(SiH3)CHCHCHCH]", "formula": "SiC5H8", "face": "ScSi(010)", "about": "Part of a network of reactions for the thermal atomic layer deposition of ScSi on itself. The slab was cut from the crystal at rev-vdW-DF2's lattice (a = 3.975, b = 9.870, c = 3.658 Å), and is 7.6 Å thick, with its lowest 50% of atoms held and Sc and Si outermost. In rev-vdW-DF2 it had the lowest surface energy of 26 endings of 9 low-index faces that aren't polar, each in its smallest cell, at chemical potentials midway between those of the film's equilibria with its two neighbouring solids. In rev-vdW-DF2's tests of this slab with Cl, CO and an adatom, a finer k-mesh than the energies' moved an energy of adsorption by up to 0.01 eV (0.6%), a wider cell (where the site was the same) by 0.007 eV (0.3%), and more held layers by 0.02 eV (1.1%), where the percentages are of those energies' mean size. Its low work function can bring the program's warning of density in the vacuum, but 7.5 Å more vacuum moved the energies of HN(CH₃)₂, CH₃ and Br by at most 0.001 eV (0.1% of their binding).", "method": "Plane-wave PAW DFT. rev-vdW-DF2 made the structures and vibrations, from starts that learned potentials proposed, and r²SCAN+rVV10, optB88-vdW and RPBE are single points on those structures. optB88-vdW is close kin to rev-vdW-DF2, so their agreement shows little, and RPBE has no dispersion, so it binds large fragments too weakly. A star marks what is adsorbed. Each fragment is alone in its cell on a clean face, where a film that grows is crowded and rough. Energies are electronic, with no zero-point energy unless they say so. The slab is Sc32Si32, with its lowest 32 atoms held, in a cell of 1.16 nm² by 25 Å, with a dipole correction. Its k-mesh is 2×2 shifted for structures and 3×3 for energies, which are extrapolated from a Gaussian smearing of 0.2 eV. Each energy had a search for lower electronic states. rev-vdW-DF2's also tested for a magnet, and the other methods have spin only where it found one. Free molecules and solids were relaxed in rev-vdW-DF2 too, in cells and meshes of their own, and each method has one cutoff for them and the slab. Atoms count as bonded within 1.22 times the sum of their covalent radii plus 0.1 Å, and hollows of different stacking aren't told apart. Wavenumbers are with the slab held still, so by the reduced mass the stretch of a bond to one of its atoms is too low, by up to about half where that atom is much the lighter.", "search": "The learned potential PET-MAD relaxed 112 starts, which were made by bringing the free molecule down onto the face, and as that could put its centre on the slab, 72 more that were docked. It then tried 96 changes to the lowest. Another learned potential relaxed 144 more starts. DFT relaxed 5 of the proposed structures.", "known_errors": ["Against 9 binding energies of H, O and small molecules on Ru, Rh and Ir, derived from measurements, the mean absolute error was 0.33 eV (29% of the mean size) in rev-vdW-DF2, 0.49 (43%) in r²SCAN+rVV10, 0.33 (29%) in optB88-vdW and 0.29 (25%) in RPBE. In rev-vdW-DF2, all of them were too strong. RPBE's error is mostly that of NH₃ and two alkanes, which it binds too weakly or not at all. In rev-vdW-DF2, 7 differences between them of over 0.2 eV (0.61 on average) were 25% off, and 100% had the right sign. So rev-vdW-DF2 missed our pass mark (0.2 eV and 25%, with differences under 50% off and 85% right in sign). Trends between faces are barely tested. No measured case had a halogen, a precursor or a large ligand, or was on Mo or a compound.", "A random 75 early fragments were searched again, about three times as hard and from another seed. In rev-vdW-DF2 that found a state over 0.1 eV lower (3% of a mean formation energy) in 6 of them, by at most 0.8 eV. The larger ones among them had had about 50 to 65 starts on PET-MAD, where later ones have 112."], "first_starts_that_became_something_else_on_PET-MAD": {"cyclo[CH(SiH2)CHCHCHCH]* + H*": 7}, "adsorption_energy_eV": {"reaction": "cyclo[CH(SiH3)CHCHCHCH](g) → cyclo[CH(SiH3)CHCHCHCH]*", "rev-vdW-DF2": -2.17, "r²SCAN+rVV10": -2.29, "optB88-vdW": -2.24, "RPBE": -0.88, "range": "1.41 eV, 74% of their mean size (0.12 eV without RPBE)", "signs": "agree"}, "formation_energy_eV": {"reaction": "SiH4(g) + 5 CH4(g) → cyclo[CH(SiH3)CHCHCHCH]* + 8 H2(g)", "rev-vdW-DF2": 3.82, "r²SCAN+rVV10": 4.47, "optB88-vdW": 3.73, "RPBE": 5.79, "range": "2.06 eV, 46% of their mean size (0.74 eV without RPBE)", "signs": "agree"}, "desorption": {"about": "Whole, by detailed balance with an ideal gas, assuming that every collision sticks with no barrier, on 15 sites a nm². It may react sooner. The adsorbate's atoms vibrate harmonically on a rigid slab, with imaginary modes and those under 50 cm⁻¹ raised to that, which understates the entropy of what is loosely bound.", "°C": [200, 300, 400], "rev-vdW-DF2_zero_point_change_on_adsorbing_eV": -0.07, "free_energy_of_adsorption_at_10_Pa_eV": {"rev-vdW-DF2": [-0.84, -0.55, -0.27], "r²SCAN+rVV10": [-0.96, -0.68, -0.39], "optB88-vdW": [-0.91, -0.62, -0.33], "RPBE": [0.45, 0.74, 1.02]}, "log10_rate_constant_per_s": {"rev-vdW-DF2": [-5.1, -1.0, 1.8], "r²SCAN+rVV10": [-6.3, -2.1, 0.9], "optB88-vdW": [-5.7, -1.6, 1.3], "RPBE": [8.7, 10.3, 11.5], "range": [15.0, 12.4, 10.6], "range_without_RPBE": [1.2, 1.1, 0.9]}}, "in_rev-vdW-DF2": {"bonded": "Si to 2 Sc; H to 1 Sc (×2); C to 1 Sc (×2)", "bonds_to_the_slab_Å": {"Si1–Sc(s)": [2.73, 2.73], "H2–Sc(s)": [1.99], "H4–Sc(s)": [1.99], "C9–Sc(s)": [2.64], "C11–Sc(s)": [2.64]}, "own_bonds_Å": {"Si1–H2": 1.71, "Si1–H3": 1.51, "Si1–H4": 1.71, "Si1–C5": 1.98, "C5–C7": 1.49, "C7–C9": 1.38, "C9–C11": 1.46, "C5–C13": 1.49, "C11–C13": 1.38}, "bader_charge_e": -1.17, "bader_charges_e": {"Si1": 1.65, "C5": -0.52, "C7": -0.09, "C9": -0.17, "C11": -0.17, "C13": -0.09}, "work_function_eV": {"clean": 2.93, "with_it": 3.31}, "d_band_centre_of_the_bonded_atoms_when_clean_eV": 1.38, "largest_move_of_a_slab_atom_Å": 0.14, "wavenumbers_cm-1": "67 67 116 130 158 200 244 256 367 475 566 592 674 691 702 760 802 806 823 857 869 889 943 976 1006 1048 1058 1084 1173 1174 1221 1260 1285 1355 1420 1480 2050 2881 3025 3036 3117 3119", "poses_and_their_eV_above_it_on_the_structures_mesh": [["Si to 2 Sc; H to 1 Sc (×2); C to 1 Sc (×2)", 0.0], ["Si to 2 Sc; H to 1 Sc (×2); C to 1 Sc (×2)", 0.12], ["Si to 2 Sc; H to 1 Sc (×2); C to 2 Sc; C to 1 Sc (×3)", 0.31], ["Si to 2 Sc and 1 Si; H to 1 Sc (×2); C to 1 Sc (×4)", 0.34]], "structure_Å": "Si1 0.00 0.00 2.19; H2 -1.14 -1.27 2.07; H3 0.72 -0.66 3.34; H4 1.17 1.24 2.07; C5 -1.31 1.21 3.05; H6 -1.05 0.97 4.11; C7 -1.17 2.67 2.81; H8 -0.25 3.22 2.96; C9 -2.40 3.20 2.50; H10 -2.65 4.26 2.39; C11 -3.39 2.12 2.50; H12 -4.47 2.28 2.39; C13 -2.75 0.95 2.82; H14 -3.22 -0.03 2.97; Sc(s) 1.38 1.08 0.10; Sc(s) -0.96 -1.47 0.10; Sc(s) -1.50 3.80 0.09; Sc(s) -3.91 1.18 0.09"}, "run_times": ["a search for a fragment's poses with the learned potential PET-MAD (78 atoms): 862 s on 16 vCPUs (Intel Xeon).", "relaxations with a learned potential, and not DFT (78 atoms): 39 s on one shared H100.", "rev-vdW-DF2 relaxation of a slab, 6 runs (64 to 78 atoms): 66 to 369 s each on 16 vCPUs (AMD EPYC, Intel Xeon).", "rev-vdW-DF2 single point on a slab, with a search for lower electronic states, 3 runs (64 to 78 atoms): 26 to 448 s each on 16 vCPUs (AMD EPYC, Intel Xeon).", "r²SCAN+rVV10 single point on a slab, with a search for lower electronic states, 2 runs (64 to 78 atoms): 99 to 102 s each on 16 vCPUs (AMD EPYC).", "optB88-vdW single point on a slab, with a search for lower electronic states, 2 runs (64 to 78 atoms): 30 to 34 s each on 16 vCPUs (AMD EPYC).", "RPBE single point on a slab, with a search for lower electronic states, 2 runs (64 to 78 atoms): 48 to 61 s each on 16 vCPUs (Intel Xeon).", "rev-vdW-DF2 force constants of an adsorbate by finite differences in the DFT code, 3 runs (78 atoms): 322 to 996 s each on 16 vCPUs (Intel Xeon)."]}